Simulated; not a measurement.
{"formula": "Mg2NiPd", "space_group": "Fm-3m", "property": "optical response and colour of a metal", "method": {"name": "r²SCAN", "program": "dft", "known_error": "In our tests on 21 metals, its reflectance near 633 nm missed the measured one by 4 percentage points in the median, but by 19 to 28 in copper, TiN and AuAl₂, and in an earlier test by 38 in VN."}, "notes": ["The spectrum is that of independent particles, without local fields or spin–orbit coupling. The free electrons' damping isn't calculated, but taken as 0.1 eV. The transitions between bands are smeared by 0.1 eV, and their lifetimes, which would smooth peaks and dips, are left out.", "A reflectance is a flat surface's at normal incidence, and the colour is that of its mirror reflection in daylight. They and ε are means over polarisations. The film is free-standing and has that mean ε, and the sunlight is AM1.5G. The sphere is far smaller than the wavelength, and a value for a range is a mean over photon energy. The dip is the lowest clear local minimum from 390 to 750 nm, and its place is only rough.", "These are the figures of the magnetic order that is given, and can change much with that order. The plasma energy and colour can be far off if the moments are false.", "The lowest plasmon is taken as the first energy at which ε₁ rises through zero with an ε₂ under 2, or under 5 if that zero is sharp. The strongest peak of energy loss can lie far higher. Over 8 eV ε₁ often grazes zero, so the plasmon can be many eV wide, and another zero could have counted. Its energy hasn't been tested against measurement."], "caution": "The crystal's structure or ground state is in some doubt; see the notes after the results.", "structure": {"cell": {"a": 6.182}, "sites": [["Mg", "8c", 0.25, 0.25, 0.25], ["Ni", "4a", 0, 0, 0], ["Pd", "4b", 0.5, 0.5, 0.5]], "relaxed_in": "r²SCAN", "starting_structure": "a calculated one from the Alexandria database"}, "values": {"unscreened_plasma_energy_of_free_electrons_eV": 6.62, "lowest_plasmon_eV": 13.62, "interband_onset_eV": null, "reflectance_percent": {"450 nm": 54, "550 nm": 63, "633 nm": 63, "650 nm": 63}, "permittivity_at_633_nm": {"ε1": -8.4, "ε2": 14}, "dip_in_reflectance": {"wavelength_nm": 470, "reflectance_percent": 52}, "interband_ε2": {"0.5 eV": 31, "0.75 eV": 22, "1 eV": 19, "1.25 eV": 17, "1.5 eV": 14, "2 eV": 14, "3 eV": 8.6, "5 eV": 3.6}, "plasmonic_quality_−ε1/ε2_at_633_nm": 0.58, "colour_CIELAB": {"L*": 83, "a*": -1, "b*": 7, "C*": 7}, "sunlight_absorbed_by_an_opaque_piece_percent": 30, "daylight_through_a_10_nm_film_percent": 33, "absorption_of_a_small_sphere_in_water_um2_per_um3": {"400 to 700 nm": 23, "700 to 1350 nm": 5.1}, "mean_interband_ε2_from_800_to_2500_nm": 19}, "ground_state": {"method": "r²SCAN", "program": "dft", "energy_above_hull_meV_per_atom": 56, "magnetic_order": "ferromagnetic", "kind_of_order_is_decided_in_this_method": false}, "notes_on_the_results": {"notes": ["The mean ε₁ first rises through zero at 7.00 eV, but with an ε₂ of 2.2 that is too damped to count as a plasmon. With such a loss a zero counts only if its width is under a fifth of its energy, and this one's width is 3.09 eV. The lowest zero that is sharp, or has little loss, is the plasmon at 13.62 eV.", "The mean ε₂ of the transitions between bands is already over 1 at 0.3 eV, the lowest energy that is looked at, so no onset is given. A clear window, in which it stays under 1 just above the plasmon, is looked for only where the plasmon lies under 5 eV.", "The absorption of a small sphere of it in water has no strong, clear peak between 0.5 and 5 eV, but rises to 134 μm² per μm³ by 5 eV. The sphere's plasmon needs ε₁ near −3.5 and a small ε₂.", "The remaining notes are on the crystal's structure and ground state.", "The magnetic order is undecided, since the lowest states are too close to rank with confidence. DFT often gives a metal weak moments that the real one lacks, so this one's may not be real."]}, "run_times": {"this_property": ["r²SCAN single point with independent-particle optics (4 atoms, 16×16×16 k-mesh, 59 bands, k·p interpolation between the k-points, spin-polarised): 65 s on 4 vCPUs (Intel Xeon)."]}}